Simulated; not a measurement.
{"material": "amorphous SiO₂/largely crystalline HfO₂ with an oxide layer of 50% Ba and 50% In", "family": "dipole layers between amorphous silica and largely crystalline hafnia", "design": {"dopant": "In", "codopant": "Ba", "share": 50}, "added_cations_1e14_per_cm2": {"Ba": 3.63, "In": 3.63}, "method": "Learned potentials made this structure. NEP89 quenched the two films, and PET-MAD relaxed them, and then, with every mass set to 25 u, melted the middle of the stack at 5000 K, held it at 3200 K for 4.5 ps, cooled it to 1400 K in 9 ps and then to 100 K, and relaxed it. r²SCAN at 500 eV (PAW, Γ point, dipole correction) then relaxed it for up to 12 steps, towards 0.12 eV/Å. Atoms tagged 0 stayed where the potentials put them, and those tagged 2 moved as one body. The undoped stacks' and crystalline oxides' values were calculated beforehand in the DFT code, with the same PAW files. A threshold shift is the vacuum step of a blank, which is the same stack with a layer of HfO₂, less this stack's.", "check_against_measurements": "This method missed its check: for six elements, differences between mean shifts were 0.32 V off, where 0.25 was allowed and predicting no change gives 0.44. That supports a large change's direction, and not its size. The other quantities are unchecked. No measured shift was compared for Ba. No measured shift was compared for In.", "limits": "There is no silicon channel, gate metal or fixed charge, and the layer was put at the interface by hand. The potentials have no explicit long-range electrostatics. PET-MAD's energies favour large dipoles more than r²SCAN's do, so it probably exaggerates differences between layers. The slab's free faces can set its gap. The melt's height is fixed by an assumed volume for each oxide, which the added thickness mostly repeats.", "note": "This is one small glass. Its step scatters from glass to glass by 0.6 to 1.2 V, depending on the layer, so only the mean of many is a prediction. A state's shares are as the DFT code divides it among the atoms, and another division would give other shares.", "zero_of_the_shifts": "The blank only adds HfO₂ to HfO₂, which should shift nothing, yet its vacuum step lies 0.26 ± 0.05 V from that of the stack with no layer, for an unknown cause. So the zero of these shifts is unsure by about that much, and those from the blank were mostly more negative than the measured ones.", "threshold_shift_of_all_cells_V": {"mean": -0.942, "standard_error": 0.076, "cells": 127, "mean_from_the_stack_with_no_layer": -0.672}, "r2SCAN": {"vacuum_step_hafnia_less_silica_eV": -0.568, "slab_gap_eV": 3.458, "highest_filled_state_shares": {"Si": 0.04, "O": 0.94, "Hf": 0.0, "Ba": 0.02, "In": 0.0}, "lowest_empty_state_shares": {"Si": 0.01, "O": 0.52, "Hf": 0.1, "Ba": 0.01, "In": 0.36}, "threshold_shift_V": -0.053, "largest_force_left_eV_per_angstrom": 0.065, "dopants": {"Ba": {"effective_coordination_number": 6.52, "oxygen_bond_angstrom": 2.752, "share_of_its_oxygens_on_Si": 0.52, "share_of_its_oxygens_on_Hf": 0.61}, "In": {"effective_coordination_number": 4.33, "oxygen_bond_angstrom": 2.114, "share_of_its_oxygens_on_Si": 0.5, "share_of_its_oxygens_on_Hf": 0.5}}, "Si_O_Si_bridges": 41, "oxygens_on_one_Si": 14, "O_O_bonds": 0}, "structure_from_the_learned_potentials": {"cell_angstrom": [10.5, 10.5, 30.0], "elements": "Si O O Si Si O O O O Si O O O Si O Si O Si O O O O Si O Si Si Si Si O O Si O O O Si Si Si Si O O O O Si O O O Si O O O O O O O O Si O O O O O O O O O Si O Si O Si O Si O O O Hf O O Hf O Hf Hf Hf O O Hf Hf O Hf O O O Hf O Hf O O O O O Hf Hf O O Hf O Hf O O O O O O Hf Hf O O Hf O O O O O Hf O Hf O O O Hf O Hf O O O Hf Hf O O Hf O O O O O O O Ba O In In O O Ba O O In Ba O Ba O In", "tags": "011110101110101011011100011100110011010010000101001111111101111000100001212211212121211222211211112122212211112111122122121122222212211212112121111111111111111111", "positions_angstrom": [[6.169, 8.598, 8.728], [0.828, 8.677, 12.906], [10.054, 3.3, 9.922], [10.449, 9.444, 11.759], [8.636, 5.155, 13.606], [3.147, 6.063, 6.969], [2.816, 7.404, 11.298], [7.966, 6.501, 6.225], [5.253, 8.17, 10.049], [8.103, 7.982, 12.476], [9.693, 4.994, 14.826], [3.481, 0.656, 8.388], [7.224, 4.48, 13.898], [1.668, 5.991, 7.659], [6.737, 8.417, 13.177], [1.436, 3.488, 6.36], [1.992, 10.182, 17.615], [3.147, 0.701, 18.071], [7.749, 8.847, 8.919], [5.203, 9.364, 15.117], [5.097, 1.214, 10.41], [0.656, 5.531, 11.198], [9.06, 3.06, 6.705], [9.16, 4.525, 7.35], [2.323, 1.757, 8.576], [10.438, 4.024, 11.303], [4.334, 4.883, 12.06], [2.072, 6.125, 10.626], [2.502, 4.258, 5.346], [5.231, 5.897, 5.569], [8.875, 7.92, 9.654], [9.133, 4.37, 12.218], [0.892, 1.212, 9.098], [1.892, 6.64, 9.139], [4.44, 7.719, 11.38], [1.488, 1.56, 12.508], [6.396, 6.218, 6.713], [5.514, 9.448, 13.538], [6.425, 4.864, 7.65], [9.197, 1.808, 7.739], [8.738, 6.784, 13.358], [5.918, 7.503, 7.568], [6.14, 3.351, 7.073], [2.119, 2.193, 7.024], [5.834, 2.175, 8.142], [3.063, 2.771, 9.639], [3.899, 4.96, 5.996], [4.379, 8.865, 12.516], [10.445, 3.09, 5.765], [4.702, 3.563, 6.324], [5.763, 0.536, 13.331], [3.022, 1.641, 11.981], [3.072, 4.93, 11.03], [0.85, 3.044, 12.232], [5.119, 6.284, 11.854], [3.992, 2.314, 10.912], [4.984, 3.468, 11.558], [8.876, 0.978, 10.205], [7.493, 2.953, 6.19], [3.795, 4.742, 13.566], [8.07, 7.359, 10.969], [10.212, 8.671, 10.299], [5.125, 3.241, 15.392], [9.209, 6.753, 8.556], [0.376, 6.528, 6.738], [5.028, 0.92, 8.807], [8.933, 9.397, 12.421], [9.854, 1.72, 9.221], [5.696, 10.062, 8.307], [9.309, 6.097, 7.108], [1.32, 4.409, 7.719], [3.924, 4.315, 15.181], [7.326, 10.108, 22.836], [5.439, 9.222, 21.035], [2.072, 2.372, 24.601], [5.577, 3.744, 23.126], [7.32, 8.024, 19.321], [1.789, 8.143, 15.818], [3.828, 6.328, 24.229], [2.044, 8.959, 21.001], [2.076, 3.742, 23.128], [7.742, 2.902, 19.741], [9.076, 8.994, 23.129], [5.05, 6.4, 20.588], [5.579, 5.182, 24.652], [9.629, 5.568, 16.845], [0.332, 4.856, 20.454], [7.325, 7.582, 22.644], [0.328, 6.329, 24.229], [0.323, 7.581, 22.644], [9.076, 7.624, 24.602], [7.755, 10.153, 17.603], [8.036, 9.987, 19.558], [5.578, 10.432, 24.651], [1.492, 3.548, 17.197], [1.215, 7.449, 18.549], [9.516, 7.483, 16.77], [9.504, 6.4, 20.552], [2.073, 7.622, 24.604], [10.123, 10.324, 16.02], [2.075, 8.993, 23.13], [7.328, 6.329, 24.228], [3.821, 7.581, 22.645], [5.153, 3.454, 20.801], [0.326, 1.08, 24.226], [0.326, 10.107, 22.838], [8.858, 1.288, 16.968], [7.299, 4.882, 19.713], [9.123, 1.36, 19.142], [1.218, 5.539, 16.488], [0.322, 2.331, 22.642], [4.442, 0.859, 17.162], [0.042, 4.559, 18.534], [0.382, 8.902, 17.296], [7.253, 6.577, 20.597], [9.076, 10.432, 24.652], [3.82, 2.331, 22.643], [2.756, 6.683, 17.339], [0.328, 4.858, 22.839], [2.077, 10.431, 24.653], [2.031, 3.663, 20.981], [5.574, 2.374, 24.597], [1.967, 6.214, 20.701], [3.921, 8.208, 20.376], [2.079, 5.181, 24.654], [3.827, 1.08, 24.227], [9.073, 2.374, 24.598], [3.826, 4.857, 22.838], [5.574, 7.623, 24.6], [9.076, 3.745, 23.126], [10.316, 2.701, 16.656], [7.327, 1.08, 24.225], [3.826, 10.107, 22.839], [9.314, 3.566, 20.972], [4.015, 5.77, 15.918], [5.576, 8.995, 23.128], [3.639, 4.888, 20.348], [7.322, 2.333, 22.642], [3.056, 4.943, 18.445], [0.337, 7.963, 20.399], [9.077, 5.182, 24.652], [9.139, 9.063, 21.116], [7.327, 4.86, 22.836], [10.117, 9.417, 19.05], [7.576, 2.819, 17.769], [0.593, 0.439, 11.714], [1.58, 1.171, 14.049], [1.382, 6.276, 13.999], [6.782, 1.094, 20.141], [5.501, 1.007, 15.464], [4.852, 1.324, 20.806], [2.379, 2.144, 18.324], [3.578, 0.25, 19.627], [0.877, 1.087, 20.392], [4.031, 7.806, 18.424], [2.583, 3.514, 15.536], [1.196, 9.822, 14.664], [6.571, 7.848, 16.829], [7.522, 1.68, 15.425], [7.527, 1.9, 12.082], [7.662, 5.48, 16.739], [7.062, 3.748, 15.896]]}, "structure_after_r2SCAN": {"cell_angstrom": [10.5, 10.5, 30.0], "elements": "Si O O Si Si O O O O Si O O O Si O Si O Si O O O O Si O Si Si Si Si O O Si O O O Si Si Si Si O O O O Si O O O Si O O O O O O O O Si O O O O O O O O O Si O Si O Si O Si O O O Hf O O Hf O Hf Hf Hf O O Hf Hf O Hf O O O Hf O Hf O O O O O Hf Hf O O Hf O Hf O O O O O O Hf Hf O O Hf O O O O O Hf O Hf O O O Hf O Hf O O O Hf Hf O O Hf O O O O O O O Ba O In In O O Ba O O In Ba O Ba O In", "tags": "011110101110101011011100011100110011010010000101001111111101111000100001212211212121211222211211112122212211112111122122121122222212211212112121111111111111111111", "positions_angstrom": [[6.169, 8.598, 8.728], [0.838, 8.585, 12.928], [10.075, 3.297, 9.875], [10.465, 9.354, 11.79], [8.536, 5.05, 13.54], [3.147, 6.063, 6.969], [2.816, 7.357, 11.291], [7.966, 6.501, 6.225], [5.257, 8.127, 10.026], [8.078, 7.926, 12.48], [9.528, 4.828, 14.8], [3.481, 0.656, 8.388], [7.118, 4.356, 13.756], [1.668, 5.991, 7.659], [6.718, 8.38, 13.184], [1.436, 3.488, 6.36], [1.798, 10.083, 17.39], [2.952, 0.552, 17.964], [7.749, 8.847, 8.919], [5.07, 9.284, 15.051], [5.097, 1.185, 10.409], [0.683, 5.454, 11.18], [9.06, 3.06, 6.705], [9.16, 4.525, 7.35], [2.323, 1.757, 8.576], [10.446, 3.958, 11.284], [4.33, 4.842, 12.043], [2.083, 6.082, 10.611], [2.502, 4.258, 5.346], [5.231, 5.897, 5.569], [8.863, 7.907, 9.661], [9.131, 4.31, 12.176], [0.892, 1.212, 9.098], [1.892, 6.64, 9.139], [4.438, 7.666, 11.352], [1.484, 1.472, 12.512], [6.396, 6.218, 6.713], [5.47, 9.4, 13.498], [6.425, 4.864, 7.65], [9.197, 1.808, 7.739], [8.669, 6.681, 13.333], [5.918, 7.503, 7.568], [6.14, 3.351, 7.073], [2.119, 2.193, 7.024], [5.834, 2.175, 8.142], [3.07, 2.751, 9.646], [3.899, 4.96, 5.996], [4.373, 8.839, 12.444], [10.445, 3.09, 5.765], [4.702, 3.563, 6.324], [5.716, 0.482, 13.308], [3.016, 1.589, 11.981], [3.114, 4.902, 10.96], [0.82, 2.946, 12.215], [5.122, 6.245, 11.862], [3.989, 2.273, 10.925], [4.986, 3.424, 11.56], [8.883, 0.984, 10.214], [7.493, 2.953, 6.19], [3.71, 4.675, 13.515], [8.039, 7.336, 10.957], [10.209, 8.618, 10.313], [4.986, 3.136, 15.343], [9.209, 6.753, 8.556], [0.376, 6.528, 6.738], [5.028, 0.92, 8.807], [8.946, 9.314, 12.447], [9.854, 1.72, 9.221], [5.696, 10.062, 8.307], [9.309, 6.097, 7.108], [1.32, 4.409, 7.719], [3.789, 4.21, 15.122], [7.034, 9.884, 22.74], [5.149, 9.045, 20.941], [1.78, 2.148, 24.505], [5.284, 3.52, 23.03], [7.057, 7.846, 19.21], [1.637, 7.961, 15.797], [3.536, 6.104, 24.133], [1.768, 8.764, 20.911], [1.783, 3.518, 23.032], [7.472, 2.722, 19.631], [8.783, 8.77, 23.033], [4.77, 6.212, 20.491], [5.286, 4.958, 24.556], [9.444, 5.428, 16.806], [0.051, 4.654, 20.39], [7.032, 7.358, 22.548], [0.036, 6.105, 24.133], [0.031, 7.357, 22.548], [8.783, 7.4, 24.506], [7.572, 9.98, 17.473], [7.803, 9.807, 19.438], [5.285, 10.208, 24.555], [1.333, 3.398, 17.124], [1.011, 7.312, 18.479], [9.314, 7.334, 16.708], [9.232, 6.208, 20.428], [1.78, 7.398, 24.508], [9.948, 10.151, 15.907], [1.783, 8.769, 23.034], [7.035, 6.105, 24.132], [3.528, 7.357, 22.549], [4.877, 3.233, 20.708], [0.034, 0.856, 24.13], [0.033, 9.883, 22.742], [8.698, 1.127, 16.882], [7.018, 4.7, 19.617], [8.886, 1.184, 19.058], [1.014, 5.39, 16.434], [0.03, 2.107, 22.546], [4.291, 0.726, 17.116], [-0.163, 4.368, 18.458], [0.16, 8.746, 17.217], [6.981, 6.398, 20.49], [8.783, 10.208, 24.556], [3.527, 2.107, 22.547], [2.551, 6.544, 17.271], [0.035, 4.634, 22.743], [1.784, 10.207, 24.557], [1.75, 3.457, 20.89], [5.281, 2.15, 24.501], [1.684, 6.003, 20.613], [3.644, 8.017, 20.285], [1.786, 4.957, 24.558], [3.534, 0.856, 24.131], [8.781, 2.15, 24.502], [3.534, 4.633, 22.742], [5.281, 7.399, 24.504], [8.784, 3.521, 23.03], [10.191, 2.49, 16.59], [7.034, 0.856, 24.129], [3.533, 9.883, 22.743], [9.022, 3.37, 20.874], [3.86, 5.659, 15.872], [5.283, 8.771, 23.032], [3.369, 4.683, 20.277], [7.029, 2.109, 22.546], [2.829, 4.785, 18.368], [0.07, 7.773, 20.31], [8.785, 4.958, 24.556], [8.854, 8.857, 21.005], [7.034, 4.636, 22.74], [9.91, 9.274, 18.966], [7.4, 2.667, 17.653], [0.611, 0.344, 11.71], [1.579, 1.071, 14.05], [1.245, 6.127, 13.978], [6.518, 0.894, 19.99], [5.391, 0.908, 15.449], [4.601, 1.088, 20.713], [2.221, 2.002, 18.251], [3.309, 0.033, 19.511], [0.652, 0.911, 20.295], [3.822, 7.662, 18.336], [2.43, 3.432, 15.45], [1.189, 9.736, 14.717], [6.337, 7.673, 16.733], [7.419, 1.573, 15.312], [7.524, 1.835, 12.149], [7.482, 5.348, 16.638], [6.944, 3.621, 15.776]]}, "run_times": ["melt and quench of 2 cells with the learned potential PET-MAD, 64 runs (162 atoms): 2,210 to 11,181 s each on 4 vCPUs (AMD EPYC, Intel Xeon).", "r²SCAN relaxation, 127 runs (162 atoms): 112 to 1,257 s each on 16 vCPUs (AMD EPYC, Intel Xeon).", "HSE06 single point, 4 runs (162 atoms): 539 to 985 s each on 16 vCPUs (AMD EPYC, Intel Xeon)."]}